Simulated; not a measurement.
{"material": "rutile TiO₂ with 3 Sc for Ti and 1 interstitial Sc in 12 formula units, in the lowest arrangement found, stress-free", "wanted": "its energy against competing phases", "series": ["rutile TiO₂ with 3 M for Ti and 1 interstitial M in 12 formula units, in the lowest arrangement found, stress-free: M changes", "rutile TiO₂ with n times 3 Sc for Ti and 1 interstitial Sc, in the lowest arrangement found, stress-free: the share changes"], "method": "Plane-wave PAW DFT in VASP 6.6.1 (a patched build, r10), at 0 K and without spin, in a neutral periodic cell, Ti₉Sc₄O₂₄. It has a cutoff of 600 eV, mostly the GW potentials, a correction for Pulay stress, and 8 k-points, moved a quarter of a step off Γ. The learned potential PET-MAD relaxed all 60 distinct arrangements of the added and missing atoms. It then searched for distortions from 222 shaken starts, and PBEsol relaxed its lowest 6 minima and went on from the lowest. The arrangements had two searches, of which the second and longer favoured symmetric ones, and replaced the first only if PBEsol put it 3 meV per formula unit lower. As the cell repeats, its added Sc atoms form endless sheets of sites under 4.7 Å apart. Each functional relaxed the atoms and the lattice itself, and went on downhill wherever a vibration at Γ was unstable, alone or with a strain, whose stiffness was taken from the learned potential. So only distortions with this cell's period were tried. Each other phase has its own search and relaxations, in a cell and on a k-mesh of its own. HSE06's energies are for the r²SCAN+rVV10 structures, as PBEsol's on a fine k-mesh plus the hybrid's change from it on a coarse one.", "definitions": "A formula unit is that of the undoped host, TiO₂, with its share of any added or missing atoms. Energies have no zero-point or thermal part, and no surfaces. A cell's framework is the bonds of the cations on Ti's sites, up to 1.3 times each one's mean length. The cell counts as its phase while it keeps most of the ideal framework's bonds, gains few others, and keeps roughly its shape, so it may be tilted, distorted, or rebuilt around a dopant. Coordinations are Hoppe's effective ones.", "known_errors": ["Against measurements, where the first method is judged by marks that were set beforehand.", "The enthalpy from undoped rutile to anatase, brookite and α-PbO₂-type TiO₂, in r²SCAN+rVV10, PBEsol, the LDA and HSE06: 3 changes are off by 169%, 287%, 240% and 305% of their mean size (mark 50%); the sign is right in 0, 0, 0 and 0 of 3 (mark 100%). That misses.", "Every method here puts undoped anatase, brookite and α-PbO₂-type TiO₂ below rutile, though all three are measured to lie above it.", "In four cases, finer k-meshes moved these energies by up to 1.5 meV per formula unit (6% of that difference), and HSE06's by up to 4 meV (1% of that one).", "A doped cell is one arrangement, and not an average over them. So the arrangement, and the cell's shape, can decide the sign of a change, and of a trend with the share.", "The learned potential slightly favours polar forms. Of the first 135 cells that were searched again from another seed, two ended lower, by 1 and 4 meV per formula unit. "], "the anatase phase's energy over the rutile one's, in meV per formula unit": {"r²SCAN+rVV10": -50.5, "PBEsol": -97.4, "LDA": -79.2, "HSE06": -120.0, "methods_agree_on_the_sign": "yes"}, "changes": {"from": "rutile TiO₂, stress-free", "the anatase phase's energy over the rutile one's, in meV per formula unit": {"r²SCAN+rVV10": -46.2, "PBEsol": -34.6, "LDA": -44.6, "HSE06": -28.7, "methods_agree_on_the_sign": "yes"}}, "each_phase_in_r²SCAN+rVV10": {"rutile": {"space_group": "P1", "a_b_c_A": [4.7, 4.816, 3.003], "volume_per_formula_unit_A3": 33.97, "mean_bond_A_and_coordination": {"Ti": [1.928, 5.1], "Sc": [2.087, 5.9]}, "framework's_bonds": {"ideal": 72, "lost": 2, "new": 0}, "largest_shift_from_an_ideal_site_A": 0.41, "HSE06_gap_eV": 3.96}, "anatase": {"space_group": "P1", "a_b_c_A": [3.86, 3.954, 9.563], "volume_per_formula_unit_A3": 36.49, "mean_bond_A_and_coordination": {"Ti": [1.935, 5.4], "Sc": [2.073, 5.7]}, "framework's_bonds": {"ideal": 72, "lost": 0, "new": 0}, "largest_shift_from_an_ideal_site_A": 0.49, "HSE06_gap_eV": 4.09}}, "run_times": ["a search with the learned potential PET-MAD, 2 runs (37 atoms): 142 to 198 s each on 16 vCPUs (Intel Xeon).", "a search with the learned potential PET-MAD, 2 runs (37 atoms): 206 to 413 s each on 32 vCPUs (AMD EPYC, Intel Xeon).", "PBEsol relaxation in VASP, 14 runs (37 atoms): 258 to 1,108 s each on 32 vCPUs (AMD EPYC, Intel Xeon).", "PBEsol forces on displaced atoms in VASP, 33 runs (37 atoms): 1,133 to 2,770 s each on 32 vCPUs (AMD EPYC, Intel Xeon).", "r²SCAN+rVV10 relaxation in VASP, 4 runs (37 atoms): 555 to 1,441 s each on 32 vCPUs (AMD EPYC, Intel Xeon).", "PBEsol permittivity and Born charges by perturbation theory in VASP, 3 runs (37 atoms): 1,333 to 2,502 s each on 32 vCPUs (AMD EPYC, Intel Xeon).", "r²SCAN+rVV10 forces on displaced atoms in VASP, 20 runs (37 atoms): 735 to 1,891 s each on 32 vCPUs (AMD EPYC, Intel Xeon).", "r²SCAN+rVV10 relaxation under constant forces in VASP, 4 runs (37 atoms): 970 to 1,695 s each on 32 vCPUs (AMD EPYC, Intel Xeon).", "r²SCAN+rVV10 levels on a fine mesh in VASP (37 atoms): 873 s on 32 vCPUs (AMD EPYC).", "PBEsol relaxation under constant forces in VASP, 2 runs (37 atoms): 458 to 751 s each on 32 vCPUs (AMD EPYC).", "PBEsol levels on a fine mesh in VASP, 3 runs (37 atoms): 515 to 650 s each on 32 vCPUs (AMD EPYC).", "LDA relaxation in VASP, 3 runs (37 atoms): 355 to 1,274 s each on 32 vCPUs (AMD EPYC, Intel Xeon).", "LDA forces on displaced atoms in VASP, 23 runs (37 atoms): 182 to 1,847 s each on 32 vCPUs (AMD EPYC, Intel Xeon).", "LDA permittivity and Born charges by perturbation theory in VASP (37 atoms): 989 s on 32 vCPUs (AMD EPYC).", "LDA relaxation under constant forces in VASP, 2 runs (37 atoms): 394 to 459 s each on 32 vCPUs (AMD EPYC).", "LDA levels on a fine mesh in VASP (37 atoms): 230 s on 32 vCPUs (Intel Xeon).", "HSE06 single point in VASP, 2 runs (37 atoms): 1,727 to 1,904 s each on 32 vCPUs (Intel Xeon).", "dielectric-dependent hybrid single point in VASP (37 atoms): 1,367 s on 32 vCPUs (Intel Xeon)."]}